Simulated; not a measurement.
{"formula": "Y8ZnSe4S3", "space_group": "R-3m", "property": "electric field gradients and quadrupole couplings", "method": {"name": "r²SCAN", "program": "dft", "known_error": "In our tests on 74 crystals, 83 quadrupole couplings of various elements lay typically 10% from the measured ones, and within 25% four times in five, though small ones can be far off."}, "caution": "Some of these results are doubtful; see the notes after them.", "structure": {"cell": {"a": 8.013, "c": 19.91}, "sites": [["Y", "6c", 0, 0, 0.2567], ["Y", "18h", 0.1677, 0.8323, 0.5887], ["Zn", "3a", 0, 0, 0], ["Se", "3b", 0, 0, 0.5], ["Se", "9d", 0.5, 0, 0.5], ["S", "9e", 0.5, 0, 0]], "relaxed_in": "r²SCAN", "starting_structure": "a calculated one from the Alexandria database"}, "values": {"sites": null}, "ground_state": {"method": "r²SCAN", "program": "dft", "energy_above_hull_meV_per_atom": 9, "magnetic_order": "none"}, "notes_on_the_results": {"notes": ["The gradients are for atoms at rest. Vzz is the tensor's principal value of largest size, in 10²¹ V/m², and η its asymmetry. C_Q is the size of eQVzz/h, for ⁶⁷Zn, which has spin 5/2 and Q = +122 mb (Stone, IAEA, INDC(NDS)-0833, 2021). A site's number counts its element's sites in the structure's order. None is given as a value, since a gradient at Zn didn't settle.", "The gradient at Zn didn't settle, since its Vzz of about +0.09 changes by 0.06 on a coarser mesh of k-points.", "Vzz at other sites: Y1 −0.23, Y2 −4.36, Se1 +2.14, Se2 +2.77 (with η = 0.87, so of unsure sign), S −1.29.", "At another element's site that isn't called unsure, a coarser mesh of k-points may change the gradient by up to a quarter, or by 0.04 × 10²¹ V/m² where it is small."]}, "run_times": {"this_property": ["r²SCAN single point with electric field gradients (16 atoms, 8×8×8 k-mesh): 22 s on 16 vCPUs (AMD EPYC).", "r²SCAN single point with electric field gradients (16 atoms, 6×6×6 k-mesh): 36 s on 4 vCPUs (AMD EPYC).", "Together these used 8.3 vCPU-minutes."]}}